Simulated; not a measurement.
{"formula": "Ba2PdSn6", "space_group": "P-3m1", "property": "Mössbauer parameters", "of": {"nucleus": "119Sn"}, "method": {"name": "r²SCAN", "program": "dft", "known_error": "In our tests its isomer shifts missed 27 measured ones by 0.12 mm/s on average, and its splittings were typically a quarter off, and too large for tin(II)."}, "notes": ["The parameters are for atoms at rest. Velocities are for the γ ray of 23.87 keV. The splitting has the sign of eQVzz, for the excited level's tabulated quadrupole moment Q of −132 mb (Stone, IAEA, INDC(NDS)-0833, 2021).", "The isomer shift is against CaSnO₃ or SnO₂, from the density at the nucleus by a straight line that is fitted to the measured shifts of 27 sites. How well it ranks similar crystals hasn't been tested.", "Spin–orbit coupling is left out, which can move the gradients at and beside Sn. In our tests it moved some heavy elements' by next to nothing, and Bi's in Bi₂Se₃ by over half.", "The remaining notes are on the crystal's structure and ground state.", "r²SCAN puts grey tin, the reference for Sn, about 0.1 eV per atom too far below white tin, the metal (against the real difference in Mehl et al., arXiv:2010.07168). So a metal's formation energy can be about 0.1 eV too high for each Sn atom, as our fit to measured intermetallics also finds, with a wide scatter. That changes its energy above the hull only where elemental Sn is a competing phase."], "structure": {"cell": {"a": 7.037, "c": 6.126}, "sites": [["Ba", "2d", "1/3", "2/3", 0.168], ["Pd", "1a", 0, 0, 0], ["Sn", "6i", 0.1623, 0.8377, 0.685]], "relaxed_in": "r²SCAN", "starting_structure": "a calculated one from the Alexandria database"}, "values": {"sites": {"Sn": {"isomer_shift_mm_per_s": 2.36, "quadrupole_splitting_mm_per_s": 0.87, "Vzz_1e21_V_per_m2": -10.1, "asymmetry": 0.48, "Vzz_axis": "at 41° to its shortest bond (to Pd)"}}}, "ground_state": {"method": "r²SCAN", "program": "dft", "energy_above_hull_meV_per_atom": 51, "magnetic_order": "none"}, "notes_on_the_results": {"notes": ["By Löwdin's projections, Sn's valence shell holds 1.49 s and 2.56 p electrons, of which the p orbital along the axis of Vzz holds 0.92 electrons, and the two across it 0.82 each on average. These counts move charge from anions to cations, so they compare only between sites with like neighbours, and to about 0.03 electron. In our tests an imbalance of under 0.2 electron followed the gradient poorly. In a few test crystals an s electron was worth about +3.6 mm/s of shift, and a p electron −0.4."]}, "run_times": {"this_property": ["r²SCAN single point with electric field gradients, 2 runs (9 atoms): 12 s (900 k-points) and 20 s (1,944 k-points) on 16 vCPUs (AMD EPYC).", "r²SCAN single point (9 atoms, 384 k-points): 31 s on 4 vCPUs (AMD EPYC).", "Together these used 11 vCPU-minutes."]}}